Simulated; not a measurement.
{"formula": "RbCrPuO6", "space_group": "P2_1", "property": "Bader charges", "method": {"name": "r²SCAN+U (U = 1 eV on Cr and 1 eV on Pu), with Bader's analysis of the density", "program": "our DFT code", "known_error": "In our tests on over 100 crystals, our DFT code's and VASP's mean charges of an element differed by 0.01 e in the median, and by about 0.3 e at most, in perchlorates, where our DFT code's match a calculation with all the electrons."}, "notes": ["Sites are numbered by element in the order of the structure's list, and are given only where an element's atoms differ by 0.05 e or more.", "A Bader charge is not an oxidation state: in a salt it's usually smaller, and in an alloy it also counts how the atoms share the space.", "Our own script averages the atoms' charges, and gives any maximum of the density on a bond between two like atoms of a non-metal or metalloid to those atoms.", "The values leave out spin–orbit coupling.", "The remaining notes are on the crystal's structure and ground state.", "An order of f orbitals can distort a crystal far more here than it really does.", "With spin–orbit coupling a gap in r²SCAN+U is usually too narrow, so it needn't be nearer the real one than the gap without.", "r²SCAN+U can choose the wrong magnetic order, or give one to a crystal that really has none."], "caution": "The crystal's structure or ground state is in some doubt; see the notes after the results.", "structure": {"cell": {"a": 6.462, "b": 11.723, "c": 9.003, "beta": 98.44}, "sites": [["Rb", "2a", 0.0187, 0, 0.358], ["Rb", "2a", 0.0358, 0.557, 0.1543], ["Cr", "2a", 0.466, 0.1052, 0.6276], ["Cr", "2a", 0.4861, 0.5557, 0.8493], ["Pu", "2a", 0.4189, 0.3039, 0.9401], ["Pu", "2a", 0.4724, 0.8294, 0.6542], ["O", "2a", 0.1794, 0.2908, 0.8126], ["O", "2a", 0.2525, 0.8201, 0.511], ["O", "2a", 0.2906, 0.0197, 0.6823], ["O", "2a", 0.3017, 0.3375, 0.1984], ["O", "2a", 0.3154, 0.5045, 0.9508], ["O", "2a", 0.3259, 0.1248, 0.0444], ["O", "2a", 0.3437, 0.8202, 0.9249], ["O", "2a", 0.3594, 0.1878, 0.489], ["O", "2a", 0.3651, 0.5147, 0.4263], ["O", "2a", 0.3672, 0.6392, 0.7188], ["O", "2a", 0.4207, 0.9422, 0.2226], ["O", "2a", 0.4216, 0.6808, 0.2291]], "relaxed_in": "r²SCAN+U (U = 1 eV on Cr and 1 eV on Pu)", "starting_structure": "a calculated one from the Alexandria database"}, "values": {"mean_charges_e": {"Rb": 0.92, "Cr": 2.18, "Pu": 2.54, "O": -0.94}, "charges_of_unlike_sites_e": {"O1": -0.92, "O2": -0.88, "O3": -0.95, "O4": -0.97, "O5": -0.96, "O6": -0.97, "O7": -0.95, "O8": -0.96, "O9": -0.94, "O10": -0.93, "O11": -0.91, "O12": -0.95}, "mean_basin_volumes_Å3": {"Rb": 27.4, "Cr": 7.1, "Pu": 16.3, "O": 17.2}}, "ground_state": {"method": "r²SCAN+U", "program": "our DFT code", "energy_above_hull_meV_per_atom": 41, "magnetic_order": "antiferromagnetic", "kind_of_order_is_decided_in_this_method": false}, "notes_on_the_results": {"notes": ["The basins leave out 9% of the cell, where the density is under 0.001 electrons per bohr³.", "The remaining notes are on the crystal's structure and ground state.", "The crystal's relaxation began in space group C2 with 9 atoms in the primitive cell, and didn't keep that symmetry.", "The ground state's moments on plutonium are the spins alone, without the orbital moments that spin–orbit coupling brings. The real moments on plutonium, and their order, may be quite different, or they may vanish.", "Against the structure on which the magnetic orders were first compared, the lowest one's relaxation strains the crystal by up to 22.7% and shifts atoms by up to 1.43 Å.", "The ground state's band edges weren't searched for again with spin–orbit coupling, so its gap with that may be too wide."]}, "run_times": {"this_property": ["Our DFT code, r²SCAN+U single point with Bader charges (36 atoms, 96 k-points, spin-polarised): 16 min on 16 vCPUs (Intel Xeon)."]}}